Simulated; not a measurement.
{"formula": "YbNi2", "space_group": "Fd-3m", "property": "magnetic moments under pressure", "method": {"name": "r²SCAN, from cells of slightly less and more volume with the shape and atoms relaxed, at 0 K", "program": "dft", "known_error": "In our tests of r²SCAN on three strongly magnetic metals, the net moment's fall with pressure was within 12% of the measured one in two of them, but three times too small in YFe₂, and in 29 crystals whose d ln m/d ln V was 1 or more, another meta-GGA found no magnetic order in half, and typically differed by a factor of two in the rest."}, "notes": ["The values leave out spin–orbit coupling.", "The remaining notes are on the crystal's structure and ground state.", "r²SCAN binds trivalent Yb too weakly, by about 0.6 eV for each Yb atom beyond its usual error, and divalent YbCl₂ by 0.4, in our tests against measurement. It also puts Yb's filled 4f levels too high, which narrows the gap of a compound of divalent Yb or closes it."], "caution": "The crystal's structure or ground state is in some doubt; see the notes after the results.", "structure": {"origin_choice": 2, "cell": {"a": 7.051}, "sites": [["Yb", "8a", 0.125, 0.125, 0.125], ["Ni", "16d", 0.5, 0.5, 0.5]], "relaxed_in": "r²SCAN", "starting_structure": "a measured one from the Crystallography Open Database"}, "values": {"log_moment_slope_with_log_volume": 1.63, "hydrostatic_bulk_modulus_GPa": 120}, "ground_state": {"method": "r²SCAN", "program": "dft", "energy_above_hull_meV_per_atom": 0, "magnetic_order": "ferromagnetic"}, "notes_on_the_results": {"notes": ["With 2% less and more volume (steps of 0.02 in ln V), and the shape and atoms relaxed, in the same magnetic order, the pressure changes by +2.52 and −2.27 GPa, which is a bulk modulus of 120 GPa.", "The integral of the spin density's size, which is 0.31 μB per atom, changes by −3.35% when squeezed and by +3.18% when stretched, so d ln m/d ln V is 1.63. The net moment changes by −0.018 and +0.031 μB per formula unit.", "The remaining notes are on the crystal's structure and ground state.", "Learned potentials relaxed some other structures of this formula and put them higher, and DFT didn't calculate them, so one may still be lower.", "DFT often gives a metal weak moments that the real one lacks, so this one's may not be real.", "Spin–orbit coupling takes the ground state's density of states at the Fermi level from 1.66 to 2.73 per eV per atom. So large a change may come from a sharp peak, and is then unreliable."]}, "run_times": {"this_property": ["r²SCAN relaxation in a fixed cell, 3 runs (6 atoms, 1,024 k-points, spin-polarised, 1 step): 26 s to 1.7 min each on 16 vCPUs (AMD EPYC), summing to 2.8 min."]}}